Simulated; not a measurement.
{"formula": "Fe2V4O13", "space_group": "P2_1/c", "property": "altermagnetism and spin splitting", "method": {"name": "r²SCAN+U (U = 2.5 eV on Fe and 1 eV on V)", "program": "dft", "known_error": "Its classing of a given order agreed with a second analysis for all 137 antiferromagnets in our tests, so it is as sure as the calculated order and structure."}, "notes": ["The remaining notes are on the crystal's structure and ground state.", "In our tests on oxides, the gap in r²SCAN with a U missed measured ones by 0.5 eV on average, and was about as often too wide as too narrow.", "r²SCAN+U can choose the wrong magnetic order, or give one to a crystal that really has none."], "values": {"is_altermagnet": false, "largest_spin_moment_within_a_sphere_μB": 4.0, "best_other_order_less_best_altermagnet_meV_per_magnetic_atom": -3.5}, "structure": {"cell": {"a": 8.359, "b": 9.421, "c": 14.614, "beta": 102.63}, "sites": [["Fe", "4e", 0.193, 0.0006, 0.0073], ["Fe", "4e", 0.3052, 0.0011, 0.4837], ["V", "4e", 0.0418, 0.7097, 0.0919], ["V", "4e", 0.1405, 0.7405, 0.8239], ["V", "4e", 0.2538, 0.2237, 0.6721], ["V", "4e", 0.4683, 0.2134, 0.9057], ["O", "4e", 0.0084, 0.6178, 0.5464], ["O", "4e", 0.0571, 0.1668, 0.6845], ["O", "4e", 0.1386, 0.6157, 0.0243], ["O", "4e", 0.1414, 0.1371, 0.4116], ["O", "4e", 0.1602, 0.6155, 0.3902], ["O", "4e", 0.1579, 0.7136, 0.2093], ["O", "4e", 0.2326, 0.1156, 0.125], ["O", "4e", 0.28, 0.6196, 0.8702], ["O", "4e", 0.319, 0.1128, 0.6006], ["O", "4e", 0.3469, 0.6399, 0.5763], ["O", "4e", 0.3496, 0.116, 0.9588], ["O", "4e", 0.3872, 0.2245, 0.7834], ["O", "4e", 0.493, 0.1151, 0.4527]], "relaxed_in": "r²SCAN+U (U = 2.5 eV on Fe and 1 eV on V)", "starting_structure": "a measured one from the Crystallography Open Database"}, "ground_state": {"method": "r²SCAN+U", "program": "dft", "energy_above_hull_meV_per_atom": 0, "magnetic_order": "antiferromagnetic"}, "notes_on_the_results": {"notes": ["In the calculated order, spins are opposed in all of the Fe2–Fe2 pairs at 3.19 Å and in all of the Fe1–Fe1 pairs at 3.19 Å. An element's sites are numbered as they come in the structure. The real crystal's pattern can be another.", "It isn't an altermagnet, since an inversion takes one spin's atoms to the other's, which makes the two spins' bands the same at every k-point. Of the orders that were searched, the best altermagnet lies 3.5 meV per Fe higher. That compares the best order of each sort on the structure and k-points of the search's rougher runs, and so leaves out what each gains by relaxing."]}}